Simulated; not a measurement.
{"formula": "Yb2CdS4", "space_group": "Fd-3m", "property": "relaxed structure and ground state", "method": {"name": "PBE", "program": "VASP 6.6.1", "in_general": "The crystal is relaxed with density functional theory in VASP, a plane-wave PAW code, using PBE, a GGA functional, with spin. DFT starts from a learned potential's guess (PET-MAD or PET-OMat) where that lies near the starting structure, and from the starting structure too where the guess goes far. A few collinear magnetic orders are tried wherever a moment survives, and the relaxation keeps the starting symmetry unless such an order lowers it. All this is at 0 K, for perfectly ordered crystals, without zero-point energy, spin–orbit coupling, a Hubbard U or long-range dispersion forces. VASP gives the energies, forces and stresses, and our own optimiser moves the atoms and the cell, with the stress corrected for the finite cutoff.", "caveats": ["The ground state's runs didn't search the filling of the open d or f shell, so a state of lower energy, perhaps with a gap, may have been missed."]}, "notes": ["Yb's 4f electrons are in the valence. Functionals often place such levels poorly, and we haven't tested PBE on them."], "values": {"volume_Å3_per_atom": 25.12, "density_g_per_cm3": 5.54, "formation_energy_eV_per_atom": -1.362, "band_gap_eV": 0.0, "magnetic_order": "antiferromagnetic", "net_spin_moment_μB_per_formula_unit": 0.0, "largest_atomic_spin_moment_μB": 0.48}, "structure": {"origin_choice": 2, "cell": {"a": 11.205}, "sites": [["Yb", "16c", 0, 0, 0], ["Cd", "8b", 0.375, 0.375, 0.375], ["S", "32e", 0.2426, 0.2426, 0.2426]], "relaxed_in": "PBE", "starting_structure": "a calculated one from the Materials Project", "before_relaxation": {"space_group": "Fd-3m", "origin_choice": 2, "cell": {"a": 11.348}, "sites": [["Yb", "16c", 0, 0, 0], ["Cd", "8b", 0.375, 0.375, 0.375], ["S", "32e", 0.2451, 0.2451, 0.2451]]}}, "notes_on_the_results": {"notes": ["Relaxed Yb₂CdS₄: space group Fd-3m, 14 atoms in the primitive cell, 25.12 Å³ per atom, 5.54 g/cm³", "Neighbours: Yb has 6 S at 2.72 Å [YbS₆ octahedron, angles 86 to 94°]. Cd has 4 S at 2.57 Å [CdS₄ tetrahedron]. S has 1 Cd at 2.57 Å and 3 Yb at 2.72 Å. The shortest Yb–Yb distance is 3.96 Å.", "Formation energy: −1.362 eV per atom, from fcc Yb (space group Fm-3m), hcp Cd (space group P6_3/mmc) and orthorhombic S₈ (space group Fddd).", "Magnetism: undecided, since the lowest states are too close to rank with confidence. One has a net moment of 1.2 μB per formula unit, and the results here are for another, which is antiferromagnetic, with no net moment. Spins are opposed in 1/3 of the Yb–Yb pairs at 3.96 Å. The spins form (100) layers 2.8 Å apart, two up and two down. The moments within atomic spheres, whose radii are about 0.4 of each atom's shortest bond and so grow with it, are Yb ±0.48; S ±0.06 and ±0.03 μB. DFT often gives a metal weak moments that the real one lacks, so these may not be real.", "This is the lowest state found from 14 collinear starts. On the structure relaxed from parallel spins, rougher runs with fewer k-points give the states these energies in meV per Yb, by the share of Yb–Yb pairs that are opposed: this order (1/3 at 3.96 Å and 2/3 at 6.86 Å), −0.5; parallel, 0; half at 3.96 Å and half at 6.86 Å, +4.7; 2/3 at 3.96 Å and 1/3 at 6.86 Å, +6.0. With each relaxed and with the full k-points, this state lies 3.9 meV per Yb below parallel spins. The list leaves out further states, from +6.9 up.", "Band gap (PBE): none, so it is a metal. The density of states at the Fermi level, averaged over about 0.1 eV, is 1.40 per eV per atom."]}, "run_times": {"this_calculation": ["VASP, PBE single point, 16 runs (14 atoms): from 61 s (4×4×4 k-mesh, light settings) to 32 min (3×3×3 k-mesh, spin-polarised, light settings) on 16 vCPUs (AMD EPYC), summing to 1.9 h.", "VASP, PBE single point, 4 runs (28 atoms, spin-polarised): from 8.1 min to 98 min (both of those: 32 k-points, light settings) on 32 vCPUs (AMD EPYC), summing to 2.3 h.", "The learned potential PET-OMat, finite-difference Hessian to precondition DFT's relaxation, 2 runs: 9 s (28 atoms) and 10 s (14 atoms) on 4 vCPUs (AMD EPYC).", "VASP, PBE relaxation (14 atoms, 4×4×4 k-mesh, spin-polarised, 4 steps): 5.2 min on 16 vCPUs (AMD EPYC).", "VASP, PBE relaxation (28 atoms, 64 k-points, spin-polarised, 2 steps): 27 min on 32 vCPUs (AMD EPYC).", "VASP, PBE single point with band energies (28 atoms, 64 k-points, bands at 42 k-points, spin-polarised): 69 min on 32 vCPUs (AMD EPYC).", "Together these used 156 vCPU-hours."]}}